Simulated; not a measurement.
{"formula": "C12H12Br2CdN2", "space_group": "C2/c", "property": "refractive index and optical absorption", "method": {"name": "r²SCAN+rVV10 by independent particles, moved to HSE06's gap, without excitons, local fields, phonons or spin–orbit coupling", "program": "dft", "known_error": "In our tests on 54 crystals with direct gaps over 1.2 eV, it missed the refractive index measured below the gap by 3% on average, while Abbe numbers were about a quarter too high, and absorption near the edge was often only half the measured."}, "notes": ["Local fields would lower the index and the absorption most for light polarised perpendicular to its chains.", "The onsets share the error of HSE06's gap. In our tests on 150 semiconductors to which it gave 1 to 4 eV, HSE06 missed the measured gap by 0.3 eV on average, and was up to about 1 eV too narrow in ionic ones.", "Coordinates of k are in the reciprocal axes of the conventional cell.", "The remaining notes are on the crystal's structure and ground state.", "The gap in r²SCAN+rVV10 is typically 20 to 30% too narrow, by our tests."], "caution": "Some of these results are doubtful; see the notes after them.", "values": {"refractive_index_at_long_wavelengths": 1.84, "electronic_permittivity": 3.4, "refractive_index_at_589_nm": 1.9, "refractive_index_at_589_nm_by_polarisation": {"at 24° from c": 1.68, "along b": 1.93, "at 43° from a": 2.08}, "birefringence_at_long_wavelengths": 0.342, "birefringence_at_589_nm": 0.401, "abbe_number": 19, "onset_of_direct_absorption_at_1_per_μm_eV": 3.77, "onset_above_band_gap_eV": 0.03, "onset_of_direct_absorption_at_10_per_μm_eV": 4.25, "direct_absorption_at_589_nm_per_μm": 0, "efficiency_of_an_ideal_solar_cell_0.5_μm_thick_by_direct_absorption_percent": 0.2}, "structure": {"cell": {"a": 17.894, "b": 10.426, "c": 7.254, "beta": 108.5}, "sites": [["N", "8f", 0.0685, 0.235, 0.3974], ["H", "8f", 0.0586, 0.0845, 0.83], ["H", "8f", 0.1588, 0.3369, 0.5847], ["H", "8f", 0.205, 0.1281, 0.2435], ["H", "8f", 0.1802, 0.1864, 1.0036], ["H", "8f", 0.243, 0.1432, 0.7087], ["H", "8f", 0.2654, 0.0883, 0.1015], ["Cd", "4e", 0, 0.42, 0.25], ["C", "8f", 0.0393, 0.1203, 0.3257], ["C", "8f", 0.0818, 0.0079, 0.3898], ["C", "8f", 0.1392, 0.2413, 0.5326], ["C", "8f", 0.1563, 0.0135, 0.5281], ["C", "8f", 0.1851, 0.134, 0.601], ["C", "8f", 0.2044, 0.1043, 0.0961], ["Br", "8f", 0.0951, 0.4125, 1.0024]], "relaxed_in": "r²SCAN+rVV10", "starting_structure": "a measured one from the Crystallography Open Database"}, "ground_state": {"method": "r²SCAN+rVV10", "program": "dft", "energy_above_hull_meV_per_atom": 145, "magnetic_order": "none"}, "notes_on_the_results": {"notes": ["Every transition is moved up by 0.81 eV, which makes the least direct gap 3.77 eV, as in HSE06. The band gap in HSE06 is 3.74 eV, and without phonons nothing is absorbed between the two.", "The transition across r²SCAN+rVV10's least direct gap, at a point near k = (0.83, 0.17, 0.13), is weak: its Kane energy 2|p|²/m is 0.01 eV, as a mean over polarisations. The first transition at that point whose mean Kane energy is 1 eV or more lies 0.66 eV higher.", "Some polarisation reaches 1 per μm at 3.77 eV, and at 4.11 eV all of them do, a spread of 0.34 eV. The first polarisation lies at 17° from c and the last at 43° from c, 60° apart. In between, the strongest absorption falls back to 1.6 per μm, at 3.85 eV.", "Up to 11 eV, the mean ε₂, smoothed by 0.1 eV, has peaks of 4.6 at 4.5 eV, 3.3 at 6.1 eV and 3.5 at 8.1 eV.", "Spin–orbit coupling, which is left out, narrows the band gap by 0.06 eV, and may move the onsets by as much."]}, "run_times": {"this_property": ["HSE06 single point with band energies (58 atoms, 30 k-points, bands at 7 k-points): 39 s on 32 vCPUs (AMD EPYC).", "r²SCAN+rVV10 single point with independent-particle optics (58 atoms, 32 k-points, 16-point k-mesh for the optics, 253 bands, k·p interpolation between the k-points): 39 s on 16 vCPUs (AMD EPYC).", "r²SCAN+rVV10 single point with independent-particle optics (58 atoms, 32 k-points, 1 k-point for the optics, 84 empty bands): 35 s on 16 vCPUs (AMD EPYC).", "Together these used 41 vCPU-minutes."]}}